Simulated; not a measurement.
{"formula": "Sr2GdIrO6", "space_group": "P2_1/c", "property": "plasma frequency and Fermi velocity", "method": {"name": "r²SCAN", "program": "The DFT code and BoltzTraP2 26.3.1", "known_error": "In our tests on 28 metals, its plasma frequencies missed the measured ones by 13% in the median and were mostly too high, most of all in the magnets Fe and FeSn, at 1.7 and 2.6 times the measured."}, "notes": ["BoltzTraP2 interpolated the bands from 534 irreducible k-points. The sums over the Fermi surface are at 300 K, without spin–orbit coupling. The plasma frequency is Drude's, unscreened. All electrons are taken to have one mean free path λ, which isn't calculated. Correlations that make electrons heavier are left out.", "These are the figures of the magnetic order that is given, and can change much with that order.", "The remaining notes are on the crystal's structure and ground state.", "Without a U, r²SCAN can turn an insulating oxide or halide with moments into a metal.", "The magnetic orders were compared without spin–orbit coupling, which is strong on Ir, and can change which is lowest.", "r²SCAN can give a metal moments that are too large, or that the real one lacks, and can choose the wrong order."], "caution": "The crystal's structure or ground state is in some doubt; see the notes after the results.", "values": {"plasma_frequency_eV": 1.55, "rms_fermi_velocity_1e5_m_per_s": 1.94, "resistivity_times_mean_free_path_1e-16_ohm_m2": 44.4, "lowest_plasma_frequency_eV": 1.42, "highest_plasma_frequency_eV": 1.67, "resistivity_times_mean_free_path_along_best_axis_1e-16_ohm_m2": 38.8, "resistivity_times_mean_free_path_along_worst_axis_1e-16_ohm_m2": 50.7, "spin_polarisation_of_current_percent": 100}, "structure": {"cell": {"a": 5.803, "b": 5.85, "c": 10.025, "beta": 124.82}, "sites": [["Sr", "4e", 0.2601, 0.0374, 0.7515], ["Gd", "2a", 0, 0, 0], ["Ir", "2d", 0.5, 0, 0.5], ["O", "4e", 0.193, 0.0176, 0.2677], ["O", "4e", 0.2686, 0.6962, 0.0381], ["O", "4e", 0.3471, 0.2284, 0.0407]], "relaxed_in": "r²SCAN", "starting_structure": "a guess, made by putting other elements into another crystal's structure, and relaxing or resizing it with learned potentials"}, "ground_state": {"method": "r²SCAN", "program": "dft", "energy_above_hull_meV_per_atom": 0, "magnetic_order": "ferrimagnetic"}, "notes_on_the_results": {"notes": ["The plasma frequency is 1.67 eV along b, 1.54 at 19° from c and 1.42 at 19° from the normal to the bc plane, with a root mean square of 1.55.", "The resistivity times λ is 38.8 × 10⁻¹⁶ Ω m² along b, 45.3 at 4° from c and 50.7 at 4° from the normal to the bc plane, with a harmonic mean of 44.4.", "The mean plasma frequency is 1.55 eV for the majority spin and 0.00 eV for the minority spin, which add in squares. In these sums the two spins have 0.34 and 0.00 states per eV and atom. With one relaxation time, the current's spin polarisation is 100%, in favour of the majority spin.", "The remaining notes are on the crystal's structure and ground state.", "Spin–orbit coupling takes the ground state's density of states at the Fermi level from 0.31 to 0.23 per eV per atom.", "By the formula's charges, its Ir has four 5d electrons, and in an octahedron spin–orbit coupling usually leaves such an ion with no moment (J = 0). So the real crystal may well have no moments on Ir, and no order of them. In our tests K₂OsBr₆ and Ba₂YIrO₆ kept their moments even with the coupling, though both are really non-magnetic (Warzanowski et al., doi:10.1103/PhysRevB.108.125120, 2023; and Hammerath et al., arXiv:1707.06027, 2017)."]}, "run_times": {"this_property": ["r²SCAN single point with band energies, 6 runs (20 atoms, 336 k-points, spin-polarised): from 64 s (bands at 267 k-points) to 3.0 min (bands at 320 k-points) on 16 vCPUs (Intel Xeon), summing to 9.6 min.", "BoltzTraP2, band interpolation and Boltzmann transport, 3 runs (20 atoms, 6 bands): from 3 s (84 irreducible k-points) to 4 s (534 irreducible k-points) on 4 vCPUs (AMD EPYC), summing to 10 s.", "Together these used 2.6 vCPU-hours."]}}